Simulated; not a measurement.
{"formula": "Ca5As3H", "space_group": "P6_3/mcm", "property": "refractive index and optical absorption", "method": {"name": "r²SCAN by independent particles, moved to HSE06's gap, without excitons, local fields, phonons or spin–orbit coupling", "program": "dft", "known_error": "In our tests on 54 crystals with direct gaps over 1.2 eV, it missed the refractive index measured below the gap by 3% on average, while Abbe numbers were about a quarter too high, and absorption near the edge was often only half the measured."}, "notes": ["The onsets share the error of HSE06's gap. In our tests on 150 semiconductors to which it gave 1 to 4 eV, HSE06 missed the measured gap by 0.3 eV on average, and was up to about 1 eV too narrow in ionic ones."], "caution": "Some of these results are doubtful; see the notes after them.", "structure": {"cell": {"a": 8.441, "c": 6.655}, "sites": [["Ca", "4d", "1/3", "2/3", 0], ["Ca", "6g", 0.2476, 0, 0.25], ["As", "6g", 0.6094, 0, 0.25], ["H", "2b", 0, 0, 0]], "relaxed_in": "r²SCAN", "starting_structure": "a calculated one from the Open Quantum Materials Database"}, "values": {"refractive_index_at_long_wavelengths": 2.89, "electronic_permittivity": 8.37, "refractive_index_at_589_nm": 3.41, "refractive_index_at_589_nm_by_polarisation": {"across c": 3.47, "along c": 3.29}, "birefringence_at_long_wavelengths": 0.076, "birefringence_at_589_nm": 0.177, "abbe_number": null, "onset_of_direct_absorption_at_1_per_μm_eV": 1.64, "onset_above_band_gap_eV": 0.55, "onset_of_direct_absorption_at_10_per_μm_eV": 2.45, "direct_absorption_at_589_nm_per_μm": 4.8, "efficiency_of_an_ideal_solar_cell_0.5_μm_thick_by_direct_absorption_percent": 20.8}, "ground_state": {"method": "r²SCAN", "program": "dft", "energy_above_hull_meV_per_atom": 0, "magnetic_order": "none"}, "notes_on_the_results": {"notes": ["Every transition is moved up by 0.19 eV, which makes the least direct gap 1.15 eV, as in HSE06. The band gap in HSE06 is 1.09 eV, and without phonons nothing is absorbed between the two.", "The transition across r²SCAN's least direct gap, at Γ, is weak: its Kane energy 2|p|²/m is 0.40 eV, as a mean over polarisations (0.00 across c and 1.2 along c). That is summed over the 2 transitions within about 0.03 eV of the lowest. The first transition at that point whose mean Kane energy is 1 eV or more lies 0.77 eV higher.", "Direct absorption that is under 1 per μm, but can still matter in a thick piece, begins at the least direct gap of 1.15 eV.", "Some polarisation reaches 1 per μm at 1.32 eV, and at 1.93 eV all of them do, a spread of 0.61 eV. By axis, it is first reached at 1.93 eV across c and 1.32 eV along c.", "Up to 8 eV, the mean ε₂, smoothed by 0.1 eV, has peaks of 12 at 3.1 eV and 15 at 3.9 eV.", "Light of 589 nm lies above the direct gap, so the index there is the real part of a complex one, which we haven't tested and which can change fast with the wavelength. The mean index rises by 0.3648 from 656 to 486 nm, for an Abbe number of 6.6, which doesn't count, since the crystal absorbs at or near those wavelengths.", "Sunlight (AM1.5G) offers 44.4 mA/cm² above the band gap of 1.09 eV, of which a film 500 nm thick on a mirror, with no reflection at its front, absorbs 28.7 by direct transitions. With only the radiative loss of a perfect absorber with that gap, a film's efficiency would be 20.8%.", "The remaining notes are on the crystal's structure and ground state.", "At its size, the gap in r²SCAN is typically 20 to 40% too narrow, by our tests, and can be under half the real one."]}, "run_times": {"this_property": ["HSE06 single point with band energies (18 atoms, 4×4×4 k-mesh, bands at 2 k-points): 39 s on 16 vCPUs (AMD EPYC).", "r²SCAN single point with independent-particle optics (18 atoms, 150 k-points, 223 bands, k·p interpolation between the k-points): 4.6 min on 4 vCPUs (Intel Xeon).", "r²SCAN single point with independent-particle optics (18 atoms, 150 k-points, 1 k-point for the optics, 77 empty bands): 73 s on 4 vCPUs (Intel Xeon).", "Together these used 34 vCPU-minutes."]}}